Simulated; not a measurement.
{"series": "Guests as interstitials at the metastable form of the coincidence interface of NiAl(110) with N-terminated wurtzite AlN(000-1)", "what_changes": "the guest", "about": "These values are gathered from the members' own records, and the series may have further members that aren't given here. A pair of members is compared in the methods that have both. The methods disagree on it if two put it in opposite orders, each by more than any stated margin, and it's otherwise too close to tell if one is within that margin. Signs are counted likewise. A percentage is null where the mean size is within the margin. Agreement between methods doesn't show that they're right.", "quantities": [{"quantity": "segregation energy, in eV: the guest's lowest form at the interface less its lowest in the bulk, so negative where it's bound", "methods_and_checks": ["r²SCAN relaxations, from a learned potential's search, with the other methods as single points on those structures, scaled to their own lattices. They're at 0 K, with one guest in a small periodic cell. A guest is kept to its named sort of site, in the bulk too, though it may prefer another. In our tests on 6 cases at interfaces, twice the area moved the lowest segregation energy by 0.04 eV on average (8% of the mean size, and at most 0.11 eV), and the change in the work of separation by 0.07 eV on average (8% of the mean size, and at most 0.18 eV). Harder searches on other potentials found a form over 0.05 eV lower, in the bulk or at the interface, in none of 20 random cases, and on the faces in 4 of 20. None of those tests had a compound wire or SiO2. An added guest in a conducting compound has many forms. Too few measurements could be compared to pass or fail our segregation energies at interfaces. Against the only one, a loosely measured enthalpy at Al's interface with Al₂O₃, r²SCAN bound the guest too weakly, by 57% of the measured size."], "members": [{"member": "H as an interstitial", "note": "The clean interface is only metastable. ", "r²SCAN": -0.79, "PBEsol": -0.75, "RPBE": -0.7}, {"member": "C as an interstitial", "note": "The clean interface is only metastable. ", "r²SCAN": -2.2, "PBEsol": -2.03, "RPBE": -1.87}, {"member": "N as an interstitial", "note": "The clean interface is only metastable. A form that counts at the interface moves three or more of the host's atoms by over 0.6 Å in this narrow cell, so its energy may depend on the coverage. In PBEsol, at the interface, there's no value. Another form or spin state lies over 0.05 eV below r²SCAN's lowest there, in that method.", "r²SCAN": -1.82, "RPBE": -1.77}, {"member": "O as an interstitial", "note": "The clean interface is only metastable. In a form that counts at the interface, the pushed Ni atom lies 4.0 Å from the guest. So they're nearly two separate defects, which may gain more by parting further than was allowed.", "r²SCAN": -3.07, "PBEsol": -2.69, "RPBE": -2.82}], "agreement": {"margin": 0.05, "all methods": {"on_each_member's_sign": {"agree": 4, "disagree": 0}, "on_each_pair's_order": {"agree": 6, "disagree": 0}}, "RPBE against r²SCAN": {"on_each_member's_sign": {"agree": 4, "disagree": 0}, "on_each_pair's_order": {"agree": 6, "disagree": 0}, "mean_difference": 0.18, "mean_absolute_difference_as_percent_of_the_mean_size": 9.1, "mean_absolute_difference_in_changes_between_members_as_percent_of_their_mean_size": 13.9}, "PBEsol against r²SCAN": {"on_each_member's_sign": {"agree": 3, "disagree": 0}, "on_each_pair's_order": {"agree": 3, "disagree": 0}, "mean_difference": 0.197, "mean_absolute_difference_as_percent_of_the_mean_size": 9.7, "mean_absolute_difference_in_changes_between_members_as_percent_of_their_mean_size": 14.9}}}, {"quantity": "change in the ideal work of separation, in eV for each guest, when the interface is parted into two free faces, with the guest on the face of the wire", "methods_and_checks": ["r²SCAN relaxations, from a learned potential's search, with the other methods as single points on those structures, scaled to their own lattices. They're at 0 K, with one guest in a small periodic cell. A guest is kept to its named sort of site, in the bulk too, though it may prefer another. In our tests on 6 cases at interfaces, twice the area moved the lowest segregation energy by 0.04 eV on average (8% of the mean size, and at most 0.11 eV), and the change in the work of separation by 0.07 eV on average (8% of the mean size, and at most 0.18 eV). Harder searches on other potentials found a form over 0.05 eV lower, in the bulk or at the interface, in none of 20 random cases, and on the faces in 4 of 20. None of those tests had a compound wire or SiO2. An added guest in a conducting compound has many forms. This sort missed its lab check, of the sign of a guest's effect on adhesion. With the guest in the lowest form that counted on either face, r²SCAN (in some cases r²SCAN+rVV10) had the right sign in 12 of 13 cases where it lowers a measured adhesion, and in 6 of 11 where it raises one (3 of 11 before we found values on oxides' faces unsound, and stopped counting them). With the guest kept on the wire's face those were 9 of 13 and 9 of 11. Most of the measurements are loose, and a bare face can be far more reactive than a real one."], "members": [{"member": "H as an interstitial", "note": "The clean interface is only metastable. In r²SCAN, PBEsol and RPBE, on the faces, the cell without the guest is magnetic, and the guest can change its moments. The clean NiAl parts more easily within itself, so this isn't where the joint would break, and its own atoms may also gain by staying on the other face. So its faces are metastable, and the value of a guest that disturbs them is unsure by up to about 0.6 eV. ", "r²SCAN": -0.71, "PBEsol": -0.52, "RPBE": -0.64}, {"member": "C as an interstitial", "note": "The clean interface is only metastable. Relaxed again without the guest, the host of the form on the NiAl ends in another form, 0.20 eV below the clean parted cell in r²SCAN. The guest's energies there count from that host. If it takes that form only once the guest has gone, they're too high by as much. In r²SCAN, PBEsol and RPBE, on the faces, the cell without the guest is magnetic, and the guest can change its moments. The clean NiAl parts more easily within itself, so this isn't where the joint would break, and its own atoms may also gain by staying on the other face. So its faces are metastable, and the value of a guest that disturbs them is unsure by up to about 0.6 eV. ", "r²SCAN": -0.42, "PBEsol": -0.48, "RPBE": -0.4}, {"member": "N as an interstitial", "note": "The clean interface is only metastable. A form that counts at the interface moves three or more of the host's atoms by over 0.6 Å in this narrow cell, so its energy may depend on the coverage. In PBEsol, at the interface, there's no value. Another form or spin state lies over 0.05 eV below r²SCAN's lowest there, in that method. In r²SCAN, PBEsol and RPBE, on the faces, the cell without the guest is magnetic, and the guest can change its moments. The clean NiAl parts more easily within itself, so this isn't where the joint would break, and its own atoms may also gain by staying on the other face. So its faces are metastable, and the value of a guest that disturbs them is unsure by up to about 0.6 eV. ", "r²SCAN": -0.54, "RPBE": -0.42}], "agreement": {"margin": 0.05, "all methods": {"on_each_member's_sign": {"agree": 3, "disagree": 0}, "on_each_pair's_order": {"agree": 1, "disagree": 0, "too_close_to_tell": 2}}, "RPBE against r²SCAN": {"on_each_member's_sign": {"agree": 3, "disagree": 0}, "on_each_pair's_order": {"agree": 2, "disagree": 0, "too_close_to_tell": 1}, "mean_difference": 0.07, "mean_absolute_difference_as_percent_of_the_mean_size": 12.6, "mean_absolute_difference_in_changes_between_members_as_percent_of_their_mean_size": 34.5}, "PBEsol against r²SCAN": {"on_each_member's_sign": {"agree": 2, "disagree": 0}, "on_each_pair's_order": {"agree": 0, "disagree": 0, "too_close_to_tell": 1}, "mean_difference": 0.065, "mean_absolute_difference_as_percent_of_the_mean_size": 22.1, "mean_absolute_difference_in_changes_between_members_as_percent_of_their_mean_size": 86.2}}}, {"quantity": "change in the ideal work of separation, in eV for each guest, when the interface is parted into two free faces, with the guest on the face of the other material", "methods_and_checks": ["r²SCAN relaxations, from a learned potential's search, with the other methods as single points on those structures, scaled to their own lattices. They're at 0 K, with one guest in a small periodic cell. A guest is kept to its named sort of site, in the bulk too, though it may prefer another. In our tests on 6 cases at interfaces, twice the area moved the lowest segregation energy by 0.04 eV on average (8% of the mean size, and at most 0.11 eV), and the change in the work of separation by 0.07 eV on average (8% of the mean size, and at most 0.18 eV). Harder searches on other potentials found a form over 0.05 eV lower, in the bulk or at the interface, in none of 20 random cases, and on the faces in 4 of 20. None of those tests had a compound wire or SiO2. An added guest in a conducting compound has many forms. This sort missed its lab check, of the sign of a guest's effect on adhesion. With the guest in the lowest form that counted on either face, r²SCAN (in some cases r²SCAN+rVV10) had the right sign in 12 of 13 cases where it lowers a measured adhesion, and in 6 of 11 where it raises one (3 of 11 before we found values on oxides' faces unsound, and stopped counting them). With the guest kept on the wire's face those were 9 of 13 and 9 of 11. Most of the measurements are loose, and a bare face can be far more reactive than a real one."], "members": [{"member": "H as an interstitial", "note": "The clean interface is only metastable. In r²SCAN, PBEsol and RPBE, on the faces, the cell without the guest is magnetic, and the guest can change its moments. The clean NiAl parts more easily within itself, so this isn't where the joint would break, and its own atoms may also gain by staying on the other face. So its faces are metastable, and the value of a guest that disturbs them is unsure by up to about 0.6 eV. ", "r²SCAN": -2.42, "PBEsol": -2.46, "RPBE": -2.44}, {"member": "C as an interstitial", "note": "The clean interface is only metastable. Relaxed again without the guest, the host of the form on the NiAl ends in another form, 0.20 eV below the clean parted cell in r²SCAN. The guest's energies there count from that host. If it takes that form only once the guest has gone, they're too high by as much. In r²SCAN, PBEsol and RPBE, on the faces, the cell without the guest is magnetic, and the guest can change its moments. The clean NiAl parts more easily within itself, so this isn't where the joint would break, and its own atoms may also gain by staying on the other face. So its faces are metastable, and the value of a guest that disturbs them is unsure by up to about 0.6 eV. ", "r²SCAN": -2.46, "PBEsol": -3.48, "RPBE": -2.82}, {"member": "N as an interstitial", "note": "The clean interface is only metastable. A form that counts at the interface moves three or more of the host's atoms by over 0.6 Å in this narrow cell, so its energy may depend on the coverage. In PBEsol, at the interface, there's no value. Another form or spin state lies over 0.05 eV below r²SCAN's lowest there, in that method. In r²SCAN, PBEsol and RPBE, on the faces, the cell without the guest is magnetic, and the guest can change its moments. The clean NiAl parts more easily within itself, so this isn't where the joint would break, and its own atoms may also gain by staying on the other face. So its faces are metastable, and the value of a guest that disturbs them is unsure by up to about 0.6 eV. ", "r²SCAN": 0.27, "RPBE": -0.67}], "agreement": {"margin": 0.05, "all methods": {"on_each_member's_sign": {"agree": 2, "disagree": 1}, "on_each_pair's_order": {"agree": 2, "disagree": 0, "too_close_to_tell": 1}}, "RPBE against r²SCAN": {"on_each_member's_sign": {"agree": 2, "disagree": 1}, "on_each_pair's_order": {"agree": 2, "disagree": 0, "too_close_to_tell": 1}, "mean_difference": -0.44, "mean_absolute_difference_as_percent_of_the_mean_size": 25.6, "mean_absolute_difference_in_changes_between_members_as_percent_of_their_mean_size": 33.7}, "PBEsol against r²SCAN": {"on_each_member's_sign": {"agree": 2, "disagree": 0}, "on_each_pair's_order": {"agree": 0, "disagree": 0, "too_close_to_tell": 1}, "mean_difference": -0.53, "mean_absolute_difference_as_percent_of_the_mean_size": 21.7, "mean_absolute_difference_in_changes_between_members_as_percent_of_their_mean_size": null}}}]}